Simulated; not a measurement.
{"formula": "CaCrF4", "space_group": "I4/mcm", "property": "lattice thermal conductivity", "of": {"temperature_K": 600}, "method": {"name": "the phonons' Boltzmann equation with three-phonon, four-phonon and isotope scattering but none by spins, and wave-like tunnelling between branches, on forces from r²SCAN+U", "program": "The DFT code, phono3py 4.13 and FourPhonon 1.3, with our own scripts for the force constants", "known_error": "In our test of r²SCAN near 300 K on 7 crystals with such strongly damped phonons, it was typically a factor of 1.4 from the measured value, and mostly too low. None of those was a metal or a magnet, or held hydrogen."}, "notes": ["The crystal is taken as perfectly ordered, and any mixing of its elements on one kind of site, as in a solid solution, would usually lower the conductivity, and greatly if their masses differ widely.", "The conductivity is a mean over directions, for the perfect lattice as it is at 0 K, whether or not that survives to this temperature.", "The force constants were fitted to the forces in 76 randomly displaced supercells, with Born charges found by perturbation theory with PBEsol+U, on the crystal as relaxed in that, with a U of 2.8 eV on Cr.", "The forces are those of the ferromagnetic state that was calculated, at 0 K. Heat that the spins carry is left out, and so is their scattering of phonons. That scattering would lower the lattice's part, above all where the spins are disordered. In our test at 300 K, MnF₂, MnO and MnTe, and NiO and Fe₂O₃ with a U, came out at 0.7 to 1.4 times their measured conductivities, but Cr₂O₃ at 3.4 times.", "The strongest bonds set the cubic forces' share, which says little of a loosely held atom.", "The carriers' medians are weighted by the heat that each mode carries, and that of the free path needn't be the product of the other two. These medians follow whichever modes still carry the heat, so more scattering can raise them.", "Branches are counted from the lowest at each wavevector.", "The phonons' mesh has 810 wavevectors, and a listed mode's share of the heat is that of all its equivalent wavevectors together. The modes nearest Γ also stand for the longer waves that the mesh misses, so their shares, and those of the lowest frequencies, depend on the mesh. The four-phonon rates are sampled at random, so the lifetime and share of a mode that is scattered mostly that way can be far off.", "Tunnelling between branches is in the conductivity, and is left out of the shares of the heat and of the medians.", "The heat capacity and the diffusivity too are the vibrations' alone.", "Wavevectors q are in the reciprocal axes of the conventional cell.", "The remaining notes are on the crystal's structure and ground state.", "In our tests on five chlorides and bromides, the gap in r²SCAN with a U was up to 1.5 eV too narrow. We have tested no fluoride, whose gap may be several eV too narrow.", "r²SCAN+U can choose the wrong magnetic order, or give one to a crystal that really has none."], "caution": "Some of these results are doubtful; see the notes after them.", "values": {"conductivity_W_per_m_K": 2.5, "conductivity_by_axis_W_per_m_K": {"a": 2.4, "b": 2.4, "c": 2.8}, "isotopically_pure_conductivity_W_per_m_K": 2.5, "conductivity_in_100_nm_grains_W_per_m_K": 2.2, "conductivity_by_axis_within_one_100_nm_grain_W_per_m_K": {"a": 2.1, "b": 2.1, "c": 2.4}, "frequency_below_which_heat_is_carried_in_100_nm_grains_cm-1": {"50%": 79, "90%": 265}, "percent_of_heat_by_the_lowest_three_branches_in_100_nm_grains": 63, "lattice_thermal_diffusivity_mm2_per_s": 0.82, "isochoric_heat_capacity_MJ_per_m3_K": 3.07, "heat_carriers": {"median_free_path_nm": 11, "median_speed_km_per_s": 3.0, "median_lifetime_ps": 2.7, "percent_of_heat_capacity_that_carries_half_the_heat": 0.8}, "frequency_below_which_heat_is_carried_cm-1": {"50%": 69, "90%": 250}, "percent_of_heat_by_frequency_cm-1": {"0 to 50": 35, "50 to 100": 33, "100 to 150": 9, "150 to 200": 8, "200 to 250": 5, "250 to 300": 4, "300 to 350": 1, "over 350": 4}, "percent_of_heat_by_branch": {"1": 20, "2": 27, "3": 22, "4": 1, "5": 1, "6": 1, "7 to 36": 27}, "modes_that_carry_the_most_heat": [{"branch": 2, "at": "q = (1/9, 0, 1/5)", "equivalent_wavevectors": 8, "frequency_cm-1": 32, "speed_km_per_s": 3.4, "lifetime_ps": 20, "percent_of_heat": 5.0}, {"branch": 3, "at": "q = (1/9, 0, 0)", "equivalent_wavevectors": 4, "frequency_cm-1": 40, "speed_km_per_s": 5.7, "lifetime_ps": 9.5, "percent_of_heat": 4.0}, {"branch": 3, "at": "q = (0, 0, 1/5)", "equivalent_wavevectors": 2, "frequency_cm-1": 42, "speed_km_per_s": 6.7, "lifetime_ps": 15, "percent_of_heat": 3.8}, {"branch": 3, "at": "q = (1/9, 0, 1/5)", "equivalent_wavevectors": 8, "frequency_cm-1": 57, "speed_km_per_s": 5.9, "lifetime_ps": 4.9, "percent_of_heat": 3.7}, {"branch": 2, "at": "q = (1/9, 0, 0)", "equivalent_wavevectors": 4, "frequency_cm-1": 23, "speed_km_per_s": 3.3, "lifetime_ps": 18, "percent_of_heat": 2.5}, {"branch": 2, "at": "q = (1/9, 1/9, 1/5)", "equivalent_wavevectors": 8, "frequency_cm-1": 39, "speed_km_per_s": 3.3, "lifetime_ps": 11, "percent_of_heat": 2.4}, {"branch": 1, "at": "q = (1/9, 0, 1/5)", "equivalent_wavevectors": 8, "frequency_cm-1": 31, "speed_km_per_s": 3.3, "lifetime_ps": 9.0, "percent_of_heat": 2.2}, {"branch": 1, "at": "q = (1/9, 0, 0)", "equivalent_wavevectors": 4, "frequency_cm-1": 23, "speed_km_per_s": 3.3, "lifetime_ps": 14, "percent_of_heat": 2.0}], "heat_capacity_weighted_anharmonic_linewidth_percent_of_frequency": 6.5, "cubic_forces_at_classical_thermal_displacements_percent_of_harmonic": 29, "four_phonon_percent_of_heat_carrying_phonons_scattering": 17, "tunnelling_percent_of_conductivity": 24}, "structure": {"cell": {"a": 5.421, "c": 10.592}, "sites": [["Ca", "4a", 0, 0, 0.25], ["Cr", "4d", 0, 0.5, 0], ["F", "16l", 0.185, 0.685, 0.13]], "relaxed_in": "r²SCAN+U (U = 1 eV on Cr)", "starting_structure": "a calculated one from the Alexandria database"}, "ground_state": {"method": "r²SCAN+U", "program": "dft", "energy_above_hull_meV_per_atom": 0, "magnetic_order": "ferromagnetic", "kind_of_order_is_decided_in_this_method": false}, "notes_on_the_results": {"notes": ["The conductivity would be 18% higher without four-phonon scattering, and unchanged in the relaxation-time approximation.", "Our own correction for the longest sound waves, which phono3py's mesh samples poorly, gives 10% of the conductivity.", "The grains' walls are taken to scatter every phonon. The conductivity in grains includes 0.62 W/(m K) of tunnelling, which was calculated again with the walls' scattering added to the modes' widths. The values by axis within one grain include tunnelling.", "Tunnelling isn't calculated again for the mean values without four-phonon scattering and with one isotope of each element, but is held at 0.62 W/(m K).", "By the fitted force constants, the lowest optical mode at Γ is 106 cm⁻¹, moving the atoms mostly along c, with 60% of its kinetic energy on F and 40% on Cr; and the lowest mode of the waves that double the cell, at the zone-boundary point q = (0, 0, 1), is 65 cm⁻¹, with 79% of its kinetic energy on F and 21% on Ca. A mode can be low because its atoms are heavy, so these shares needn't show which atom is held most loosely.", "At 600 K its phonons are strongly damped. Heat then also shifts their frequencies, which is left out, and can change the value by a third or more.", "A separate calculation of its harmonic spectrum, by frozen waves, found no imaginary mode at its own wavevectors.", "The remaining notes are on the crystal's structure and ground state.", "The lowest calculated mixture of competing phases rests on the fitted energy of Cr, with which that metal's compounds are usually off by 0.1 eV for each of its atoms, and seldom by over 0.3. Alloys and other metal-rich compounds of Cr are left out in r²SCAN+U, and one of them might lower the mixture.", "The magnetic order is undecided, since the lowest states are too close to rank with confidence.", "The gap depends on the order: in r²SCAN+U and on the same k-points, another state, with opposed spins and no net moment, has a gap that is 0.17 eV wider."]}, "run_times": {"this_property": ["Drawing of randomly displaced supercells: 1 s on 4 vCPUs (Intel Xeon).", "r²SCAN+U single point, 64 runs (spin-polarised): from 12 s (48 atoms, 6 k-points) to 40 s (60 atoms, 12 k-points) on 16 vCPUs (AMD EPYC), summing to 19 min.", "r²SCAN+U single point, 16 runs (spin-polarised): from 20 s (36 atoms, 4 k-points) to 43 s (36 atoms, 2×2×2 k-mesh) on 4 vCPUs (AMD EPYC), summing to 8.9 min.", "PBEsol+U single point, 5 runs (12 atoms, spin-polarised): from 6 s (32 k-points, light settings) to 15 s (245 k-points) on 4 vCPUs (AMD EPYC), summing to 47 s.", "PBEsol+U search for the lowest filling of the orbitals, 2 runs (12 atoms, 16 k-points, spin-polarised, light settings): 5 to 15 s each on 4 vCPUs (AMD EPYC).", "PBEsol+U relaxation (12 atoms, 75 k-points, spin-polarised, 5 steps): 14 s on 4 vCPUs (AMD EPYC).", "PBEsol+U single point with band energies, 3 runs (12 atoms, 245 k-points, spin-polarised): from 15 s (bands at 23 k-points) to 29 s (bands at 63 k-points) on 4 vCPUs (AMD EPYC), summing to 61 s.", "PBEsol+U DFPT permittivity and Born charges with their ground state (12 atoms, 75 k-points, further k-points of its own for the field's response, spin-polarised): 15 s on 16 vCPUs (AMD EPYC).", "phono3py and FourPhonon, phonon Boltzmann transport with three-phonon scattering and randomly sampled four-phonon processes, after a fit of force constants to given forces (12 atoms, 810 three-phonon q-points): 3.7 min on 16 vCPUs (AMD EPYC).", "Together these used 6.9 vCPU-hours."]}}